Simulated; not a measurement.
{"material": "amorphous Si₆₈H₃₂ at 1.885 g/cm³", "nominal_atomic_percent": {"H": 32.0, "Si": 68.0}, "how_its_cells_were_made": "Learned potentials (NEPs) cooled 6 melts of about 131 atoms (starting temperature 2100 to 2400 K) at 4.8 to 330 K/ps, at the stated density. Of several coolings of each, the amorphous one of lowest energy was annealed by the learned potential PET-MAD. The amorphous ones were 6 from NEP89. VASP, in r²SCAN+rVV10 without spin, then relaxed each glass's atoms at 0 K. Springs hindered gas molecules from forming while it was hot. The density is an input. So fast a quench leaves far more dangling bonds than a real film has, and the composition may really crystallise or unmix.", "caution": "Some of these results are doubtful; see the notes after them.", "cell": "Number 2 of 6. One cell's values scatter about the glass's.", "atoms_in_the_cell": {"H": 42, "Si": 89}, "structure": {"method": "A learned potential's quench, last relaxed in r²SCAN+rVV10 by our DFT code.", "cubic_cell_side_angstrom": 13.083, "positions_angstrom": {"H": [[3.26, 3.48, 11.45], [10.13, 11.77, 1.66], [5.29, 2.7, 4.4], [1.93, 11.86, 3.24], [2.24, 8.16, 8.04], [4.88, 1.44, 8.31], [0.95, 0.07, 2.06], [11.67, 12.42, 3.8], [5.34, 10.26, 7.83], [6.91, 2.61, 7.62], [9.88, 2.37, 5.71], [13.06, 0.82, 8.43], [4.99, 10.97, 4.15], [7.31, 11.7, 5.89], [4.36, 12.53, 2.27], [1.86, 13.04, 5.91], [5.99, 0.17, 3.91], [11.74, 4.02, 6.15], [10.67, 0.39, 8.11], [2.85, 12.69, 9.6], [3.86, 1.15, 0.08], [9.83, 12.94, 5.94], [1.72, 2.61, 5.6], [5.72, 6.21, 6.86], [7.86, 11.48, 8.79], [1.93, 1.94, 7.7], [10.85, 1.1, 2.9], [8.23, 1.0, 3.16], [5.31, 11.99, 10.06], [7.82, 0.55, 8.75], [5.92, 1.16, 1.68], [5.22, 3.71, 6.37], [11.97, 0.06, 10.03], [10.06, 3.15, 7.75], [0.74, 11.43, 11.61], [1.84, 10.23, 9.78], [12.98, 1.82, 3.78], [2.92, 4.25, 6.9], [2.13, 11.83, 8.0], [5.56, 6.41, 4.49], [10.27, 6.66, 7.32], [2.41, 2.12, 2.44]], "Si": [[3.55, 11.13, 12.48], [1.32, 8.42, 6.9], [6.38, 2.33, 10.86], [5.63, 11.17, 11.28], [12.92, 7.1, 10.78], [1.63, 11.74, 6.61], [2.34, 9.65, 11.07], [7.67, 11.8, 12.35], [6.53, 3.42, 12.88], [9.6, 10.08, 4.26], [9.36, 7.04, 10.2], [10.45, 12.34, 7.16], [8.93, 9.86, 11.93], [7.62, 10.32, 5.41], [12.82, 4.73, 6.91], [7.11, 11.33, 1.47], [2.13, 5.03, 3.8], [5.76, 9.68, 4.13], [5.77, 12.98, 2.47], [9.38, 3.5, 4.88], [9.46, 3.31, 9.1], [5.96, 8.94, 8.22], [11.01, 5.93, 11.46], [8.24, 6.71, 2.78], [8.17, 5.21, 9.39], [3.38, 6.94, 3.13], [8.07, 8.97, 7.24], [9.31, 0.38, 11.64], [1.81, 4.06, 5.92], [8.28, 1.45, 9.85], [12.97, 5.58, 3.31], [3.5, 6.29, 8.97], [2.04, 10.37, 3.2], [11.21, 12.31, 11.0], [0.1, 6.21, 1.13], [6.53, 4.85, 11.0], [12.18, 7.59, 4.05], [4.98, 6.21, 1.37], [6.3, 3.95, 7.38], [11.37, 8.36, 9.54], [0.74, 8.55, 12.38], [7.67, 7.92, 11.69], [12.5, 2.32, 0.62], [2.16, 7.6, 1.01], [8.19, 2.49, 3.04], [10.41, 2.31, 12.56], [0.76, 0.42, 0.63], [4.45, 2.12, 9.57], [6.08, 3.44, 3.38], [2.78, 0.3, 12.58], [3.44, 9.71, 1.35], [5.88, 8.9, 10.56], [13.03, 3.89, 9.16], [8.7, 3.32, 0.83], [10.37, 10.32, 10.2], [4.7, 7.26, 7.15], [12.38, 9.79, 0.65], [9.67, 5.2, 1.78], [9.13, 7.02, 6.43], [4.88, 3.89, 1.44], [6.73, 5.55, 4.15], [12.2, 8.99, 7.48], [12.71, 7.06, 6.26], [11.72, 11.03, 4.34], [2.38, 4.65, 11.76], [2.57, 3.54, 2.0], [9.26, 10.61, 2.06], [11.11, 3.71, 10.69], [5.8, 9.42, 1.79], [12.94, 9.59, 2.94], [11.04, 4.25, 3.43], [10.22, 9.03, 0.58], [7.95, 5.03, 6.04], [3.84, 7.84, 10.75], [1.0, 1.81, 8.86], [3.57, 6.47, 12.63], [11.87, 2.18, 2.85], [2.44, 9.85, 5.46], [4.13, 8.27, 5.07], [10.92, 6.71, 0.57], [6.92, 7.51, 0.96], [12.77, 11.79, 12.62], [9.1, 10.79, 8.32], [12.39, 11.13, 6.56], [2.61, 0.9, 10.32], [4.95, 4.42, 9.31], [9.81, 7.75, 4.26], [1.41, 5.58, 9.85], [0.9, 4.14, 0.38]]}}, "density": {"method": "It's an input.", "g_per_cm3": 1.89}, "pressure": {"method": "The static pressure at that density, in r²SCAN+rVV10 by our DFT code.", "known_error": "It was within 1.5 GPa of VASP's in 19 films. It depends on the quench, and isn't a prediction of a deposited film's stress.", "gpa": 0.6}, "thermal_conductivity": {"method": "Calculated by the harmonic theory of Allen and Feldman, in r²SCAN+rVV10 without spin, by our plane-wave PAW DFT code. That relaxed the cell's atoms again at its volume, to 0.003 eV/Å, and found its force constants by perturbation theory, at 500 eV and the k-point (¼, ¼, ¼). They were interpolated to 4×4×4 wavevectors. The long-ranged forces of the Born charges are left out in this cell, where the filled and empty levels at that k-point, which may be a defect's, lie within 0.5 eV, and the levels there are smeared by 0.05 eV. A mode's diffusivity sums its couplings to the others by the heat flux, and we gave that sum's delta function a Gaussian's standard deviation of 1.1 meV, which is four spacings of the lower half of the modes. The modes have Bose–Einstein statistics, and the structure is frozen at every temperature. Anharmonicity, the long free paths of sound waves, any electrons' heat and a film's interfaces are left out.", "known_error": "It failed its check, and can read far too low. For 17 films of silicon nitride, silicon and carbon at room temperature, it gave a median 0.7 of the measured value, and 0.4 to 1.0 for eight in ten. It told them apart no better than one constant does. Hydrogenated silicon came out at a third of the measured value, and a bulk diamond-like carbon at under a tenth. Three carbon films read 0.8 to 1.5 at room temperature, and 0.4 to 0.9 at 100 K.", "at_300_k_w_per_m_k": 0.467, "along_x_y_and_z_at_300_k_w_per_m_k": [0.55, 0.357, 0.494], "by_temperature_w_per_m_k": {"100 K": 0.293, "150 K": 0.372, "200 K": 0.419, "250 K": 0.448, "300 K": 0.467, "400 K": 0.489, "500 K": 0.501, "600 K": 0.507}}, "notes_on_the_results": {"caution": ["Some or all of this glass's cells have partly unmixed, into domains about as wide as a cell. So the values can depend on the cell's size, and needn't be a uniform glass's."]}, "run_times": ["r²SCAN+rVV10 relaxation, perturbation theory and Allen–Feldman sums in our DFT code (131 atoms): 2,225 s on 16 vCPUs (AMD EPYC)."]}